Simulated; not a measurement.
{"formula": "MnPtAu2", "space_group": "I4/mmm", "property": "orbital make-up of the electronic states", "method": {"name": "r²SCAN, with Löwdin's projections of the states", "program": "our DFT code", "known_error": "In our tests on 61 crystals, our DFT code and VASP agreed within 0.05 eV on a centre and 1 point on a share nine times in ten, but another choice of orbitals often changes a share by 10 to 60% of itself, and typically moves a centre by 0.1 eV, or by 0.3 for an early metal's d and 0.7 for a metal's p."}, "notes": ["Our DFT code projects the states on free atoms' orbitals, made orthogonal by Löwdin's method, and our own script averages over energy, so counts and shares are approximate.", "A shell's centre is the mean energy of the middle 80% of its filled states, over all its element's atoms, and its marks are the means around their 10% and 90% points. Its count includes its share of the bonds, so a formally empty shell has one too.", "Energies are from the Fermi level, and states are counted down to −12 eV. A shell may have gaps between its marks, so its centre is a mean and needn't be a level. Weight in a distant band can pull a mark far out, and the centre too.", "Densities of states are of both spins, and are converged to about 5%, except beside narrow peaks and in dips. Those at the Fermi level are averaged over about 0.1 eV, so beside a steep edge they take in its tail.", "These states are calculated without spin–orbit coupling, which would split Au 5d and Pt 5d.", "The remaining notes are on the crystal's structure and ground state.", "r²SCAN can give a metal moments that are too large, or that the real one lacks, and can choose the wrong order."], "caution": "Some of these results are doubtful; see the notes after them.", "structure": {"cell": {"a": 4.035, "c": 16.072}, "sites": [["Mn", "4e", 0, 0, 0.1375], ["Pt", "4d", 0, 0.5, 0.25], ["Au", "4c", 0, 0.5, 0], ["Au", "4e", 0, 0, 0.3743]], "relaxed_in": "r²SCAN", "starting_structure": "a calculated one from the Alexandria database"}, "values": {"filled_shells": {"Mn 3d": {"electrons_per_atom": 5.5, "centre_eV": -3.21, "lower_mark_eV": -5.3, "upper_mark_eV": -1.5}, "Pt 5d": {"electrons_per_atom": 9.1, "centre_eV": -3.11, "lower_mark_eV": -5.7, "upper_mark_eV": -1.1}, "Au 5d": {"electrons_per_atom": 9.7, "centre_eV": -4.68, "lower_mark_eV": -6.5, "upper_mark_eV": -2.4}}, "states_at_the_fermi_level_per_eV_per_atom": 0.35, "mean_states_per_eV_per_atom_in_ranges_from_the_fermi_level": {"−1.5 to 0 eV": 0.64, "−0.3 to 0 eV": 0.33, "0 to 0.3 eV": 0.31, "0 to 1.5 eV": 0.33}, "shares_at_the_fermi_level_percent": {"Pt 5d": 22, "Mn 3d": 16, "Au 5d": 13, "the rest": 50}, "states_at_the_fermi_level_per_eV_per_atom_of_its_element": {"Mn 3d": 0.22, "Pt 5d": 0.3, "Au 5d": 0.088}}, "ground_state": {"method": "r²SCAN", "program": "our DFT code", "energy_above_hull_meV_per_atom": 49, "magnetic_order": "antiferromagnetic"}, "notes_on_the_results": {"notes": ["Within 1.5 eV of the Fermi level the density of states, per eV and atom and averaged over about 0.1 eV, is highest (1.19) at the lower end of that range. Within 1.5 eV of the Fermi level it is lowest (0.23) at +0.85 eV.", "The rest of the states lies in shells that aren't named, such as most elements' outer s, or in no orbital, as between the atoms. At the Fermi level it is so large that the named shells are a poor description. Most metals' empty p shells aren't projected on, so their neighbours' counts and shares take in part of that weight."]}, "run_times": {"this_property": ["Our DFT code, r²SCAN single point with density of states (16 atoms, 243 k-points, 1,024-point k-mesh for the density of states, spin-polarised): 51 s on 16 vCPUs (AMD EPYC)."]}}